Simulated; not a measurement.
{"formula": "MgNi2(SeO3)2Cl2", "space_group": "C2/m", "property": "effective masses", "method": {"name": "r²SCAN+U without spin–orbit coupling or phonons, as the bare bands' conductivity masses, averaged over each edge's carriers at 300 K", "program": "The DFT code and BoltzTraP2 26.3.1"}, "notes": ["A carrier's mass is the harmonic mean over directions.", "The distance to the next band is the least at one k-point, among the states within 0.1 eV of the edge.", "The masses are averaged over magnetic domains.", "The moments are held in their order, which a real crystal may have lost at 300 K. Another order, even of nearly the same energy, can halve or double a heavy mass.", "These masses can depend strongly on the U, and with the same U two codes differed by a quarter in one of our tests. Real carriers in such a crystal may hop as small polarons, which are left out.", "The remaining notes are on the crystal's structure and ground state.", "In our tests on oxides of divalent Mn or Ni, the gap in r²SCAN with a U was mostly too narrow, by up to 1.8 eV.", "r²SCAN+U can choose the wrong magnetic order, or give one to a crystal that really has none."], "caution": "Some of these results are doubtful; see the notes after them.", "values": {"electron_mass_mₑ": 17, "electron_masses_by_direction_mₑ": {"at 21° from the normal to the ab plane": 9.4, "at 6° from [10−1]": 24, "along b": 36}, "electron_density_of_states_mass_mₑ": 9.8, "effective_density_of_conduction_states_at_300_K_per_cm3": 7.7e+20, "distance_to_the_next_conduction_band_of_its_spin_eV": 0.06, "hole_mass_mₑ": 3.6, "hole_masses_by_direction_mₑ": {"at 7° from the normal to the ab plane": 2.4, "along b": 3.6, "at 7° from a": 6.8}, "hole_density_of_states_mass_mₑ": 5.7, "effective_density_of_valence_states_at_300_K_per_cm3": 3.4e+20, "distance_to_the_next_valence_band_of_its_spin_eV": 0.0}, "structure": {"cell": {"a": 9.313, "b": 6.46, "c": 7.03, "beta": 117.41}, "sites": [["Mg", "2a", 0, 0, 0], ["Ni", "4i", 0.4694, 0, 0.2147], ["Se", "4i", 0.1444, 0, 0.7244], ["Cl", "4i", 0.3011, 0, 0.3868], ["O", "4i", 0.3475, 0, 0.8835], ["O", "8j", 0.0714, 0.1879, 0.8312]], "relaxed_in": "r²SCAN+U (U = 2.4 eV on Ni)", "starting_structure": "a calculated one from the Open Quantum Materials Database"}, "ground_state": {"method": "r²SCAN+U", "program": "dft", "energy_above_hull_meV_per_atom": 66, "magnetic_order": "antiferromagnetic"}, "notes_on_the_results": {"notes": ["The magnetic cell is twice as large as the crystal's primitive cell. That folds the bands, so the next band can be the same one, brought from another wavevector."], "on_the_method": {"known_error": "We have no test on magnets or on bands as narrow as its electrons' and holes', whose masses depend strongly on the functional and the U, and whose real carriers often hop as small polarons."}}, "run_times": {"this_property": ["r²SCAN+U single point with band energies, 6 runs (26 atoms, 96 k-points, spin-polarised): from 29 s (bands at 1 k-point) to 3.9 min (bands at 320 k-points) on 16 vCPUs, summing to 13 min.", "BoltzTraP2, band interpolation and Boltzmann transport (26 atoms, 20 bands, 591 irreducible k-points): 13 s on 4 vCPUs (AMD EPYC).", "Together these used 3.4 vCPU-hours."]}}